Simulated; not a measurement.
{"formula": "Li2LaBiSe4", "space_group": "P2/m", "property": "relaxed structure and formation energy", "method": {"name": "r²SCAN+rVV10", "program": "dft"}, "notes": ["A learned potential took the relaxation's first steps, and DFT finished it. No distortion of lower symmetry was looked for, except any that an order of spins or orbitals brings, so the crystal may be unstable against one.", "The values with spin–orbit coupling rest on a further run, with no atom moved. All the others leave it out. In our tests on four compounds of Pb, formation energies lay 0.12 eV per atom below measured enthalpies on average without the coupling, and 0.03 below with it.", "The hull is built from a list of measured and predicted phases of these elements, in the same method. Most of those were relaxed by a learned potential and then loosely by DFT, which in a few left the potential's cell as it was.", "Without spin–orbit coupling, which lowers free atoms of Tl, Pb, Bi and Po, the cohesive energy is too high.", "A label such as Li1 counts that element's sites, in the structure's order.", "The formation energy is relative to bcc Li, double hcp La, rhombohedral Bi and trigonal Se.", "Our list of phases has no other structure of this formula, so none was compared.", "Without spin–orbit coupling, the gap in r²SCAN+rVV10 of a compound of Pb, Bi or Po can be far wider than the real one, as it is in PbTe and Bi₂Te₃.", "With spin–orbit coupling a gap in r²SCAN+rVV10 is usually too narrow, so it needn't be nearer the real one than the gap without."], "values": {"formation_energy_eV_per_atom": -1.391, "energy_above_hull_meV_per_atom": 25, "cohesive_energy_eV_per_atom": 3.99, "band_gap_eV": 1.71, "gap_is_direct": false, "least_direct_gap_eV": 2.25, "density_g_per_cm3": 5.69, "volume_Å3_per_atom": 24.73, "magnetic_order": "none", "formation_energy_with_spin_orbit_eV_per_atom": -1.353, "band_gap_with_spin_orbit_eV": 1.28, "least_direct_gap_with_spin_orbit_eV": 1.67, "dimensions_of_bonding": 3, "is_polar": false, "nearest_neighbours_Å": {"Li–Se": 2.82, "Bi–Se": 2.94, "La–Se": 2.98}, "neighbours": {"Li1": "6 Se (4 at 2.88 and 2 at 2.89 Å) [LiSe₆ octahedron, angles 85 to 95°]", "Li2": "6 Se (2 at 2.82 and 4 at 2.85 Å) [LiSe₆ octahedron, angles 85 to 95°]", "La": "6 Se (4 at 2.98 and 2 at 3.00 Å) [LaSe₆ octahedron]", "Bi": "6 Se (2 at 2.94 and 4 at 2.95 Å) [BiSe₆ octahedron]", "Se1": "3 Li (2 at 2.85 and 1 at 2.89 Å), 1 Bi at 2.94 Å and 2 La at 2.98 Å", "Se2": "3 Li (1 at 2.82 and 2 at 2.88 Å), 2 Bi at 2.95 Å and 1 La at 3.00 Å"}, "lowest_mixture_of_other_formulas": [{"formula": "LiBiSe2", "space_group": "R-3m", "share_of_atoms": 0.5, "formation_energy_eV_per_atom": -0.828, "structure_is_by_analogy": true}, {"formula": "La2Se3", "space_group": "Pnma", "share_of_atoms": 0.312, "formation_energy_eV_per_atom": -2.356, "structure_is_by_analogy": true}, {"formula": "Li2Se", "space_group": "Fm-3m", "share_of_atoms": 0.188, "formation_energy_eV_per_atom": -1.42, "structure_is_from": "the Materials Project"}], "energy_above_that_mixture_meV_per_atom": 25}, "structure": {"cell": {"a": 6.948, "b": 4.193, "c": 7.239, "beta": 110.27}, "sites": [["Li", "1a", 0, 0, 0], ["Li", "1f", 0, 0.5, 0.5], ["La", "1e", 0.5, 0.5, 0], ["Bi", "1g", 0.5, 0, 0.5], ["Se", "2m", 0.2358, 0, 0.7405], ["Se", "2n", 0.2353, 0.5, 0.2514]], "relaxed_in": "r²SCAN+rVV10", "before_relaxation": {"source": "a calculated one from the Alexandria database", "space_group": "P2/m", "cell": {"a": 7.005, "b": 4.229, "c": 7.286, "beta": 110.23}, "sites": [["Li", "1a", 0, 0, 0], ["Li", "1f", 0, 0.5, 0.5], ["La", "1e", 0.5, 0.5, 0], ["Bi", "1g", 0.5, 0, 0.5], ["Se", "2m", 0.2372, 0, 0.7423], ["Se", "2n", 0.2356, 0.5, 0.2509]]}}, "notes_on_the_results": {"notes": ["Through its 6 Se, Li1 shares edges with 6 Li, 4 La and 2 Bi, and corners with 6 Bi. Through its 6 Se, Li2 shares edges with 6 Li, 2 La and 4 Bi, and corners with 6 La. Through its 6 Se, La shares edges with 6 Li, 2 La and 4 Bi, and corners with 6 Li. Through its 6 Se, Bi shares edges with 6 Li, 4 La and 2 Bi, and corners with 6 Li.", "No moments survive from a start with parallel spins.", "The band gap is indirect, from the zone-boundary point k = (0, 0.5, 0) to the zone-boundary point k = (0.5, 0, 0). The least direct gap lies at Γ. Here k is in the reciprocal axes of the conventional cell."], "on_the_method": {"known_error": "On compounds with a large volume per atom in our tests, it missed measured formation enthalpies by 0.06 eV per atom and volumes by 1.7% on average. Its competing phases and elements may have used any of our builds. Put on one zero, their energies agreed within 0.13 meV per atom in nine of ten, but about one magnetic run in fifty ended in another state."}}, "run_times": {"relaxation_and_ground_state": ["The learned potential PET-MAD, first guess at the structure, which DFT may not use (8 atoms): 11 s on 4 vCPUs (Intel Xeon).", "r²SCAN+rVV10 single point, 3 runs (8 atoms): from 7 s (48 k-points, spin-polarised) to 17 s (200 k-points) on 4 vCPUs, summing to 40 s.", "r²SCAN+rVV10 relaxation (8 atoms, 48 k-points, 5 steps): 9 s on 4 vCPUs (AMD EPYC).", "r²SCAN+rVV10 single point with band energies (8 atoms, 48 k-points, bands at 114 k-points): 14 s on 16 vCPUs (Intel Xeon).", "r²SCAN+rVV10 single point with band energies (8 atoms, 48 k-points, bands at 52 k-points): 7 s on 4 vCPUs (AMD EPYC).", "r²SCAN+rVV10+SOC single point with band energies, 2 runs (8 atoms, 32 k-points): 5 s (bands at 11 k-points) and 9 s (with a search for the band edges over many further k-points) on 16 vCPUs.", "Together these used 12 vCPU-minutes."]}}